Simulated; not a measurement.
{"formula": "In2MoO4(TeO3)2", "space_group": "P2_1/c", "property": "point defect", "of": {"defect": "Sn on In's site", "site": ["In", "4e", 0.1811, 0.7408, 0.1252]}, "method": {"name": "DD-RSH-CAM supercell at one k-point, with the atoms held where r²SCAN+rVV10 left them after a search in PBEsol, and corrected for its size", "program": "VASP 6.6.1, with our DFT code for the band gap and the permittivities, and pydefect 0.10.1 for the correction", "known_error": "Seventeen donors' levels were 0.19 eV from measured ones on average, but the six deeper than 0.1 eV were 0.4 off and the worst 1.7."}, "notes": ["VASP then ran DD-RSH-CAM on three of the defect's structures and on the perfect cell, with the atoms held. Those are the states that were stable in r²SCAN or might become so, and the hybrid hasn't tested any other charge. The valence-band top is the perfect cell's highest level, moved by r²SCAN's step from its k-point to the true top, and the gap of 4.8 eV is DD-RSH-CAM's by our DFT code. These values leave out spin–orbit coupling, which hardly changes the ground state's gap. DD-RSH-CAM's share of exact exchange falls from 100% at short range to 22% at long range, which is the inverse of the crystal's electronic permittivity, and is half way between at 0.4 Å. Where a band edge is made of d levels whose shell isn't full, DD-RSH-CAM's gap can be far too wide: by 1 to 3 eV in the monoxides from MnO to NiO (Liu et al., 2020, J. Phys.: Condens. Matter 32, 015502). In our tests it is 0.7 eV too wide in TiO₂, whose shell is empty, and in LiCoO₂, whose cobalt has no moment, it is 6.5 eV where HSE06 gives 4.2.", "Only the nearest neighbours are listed, so longer bonds may be left out.", "The remaining notes are on the crystal's structure and ground state.", "In a wide-gap oxide of Ti, V, Nb, Ta, Mo or W, the gap in r²SCAN+rVV10 is typically 0 to 15% below the measured edge of absorption, by our tests."], "caution": "Some of these results are doubtful; see the notes after them.", "values": {"host_band_gap_eV": 4.79, "stable_charges": [1, 0, -1], "transition_levels": [{"charges": "+1/0", "above_valence_band_eV": 3.52, "below_conduction_band_eV": 1.27}, {"charges": "0/-1", "above_valence_band_eV": 4.44, "below_conduction_band_eV": 0.35}]}, "structure": {"cell": {"a": 11.97, "b": 5.342, "c": 16.881, "beta": 131.83}, "sites": [["In", "4e", 0.0312, 0.2079, 0.1863], ["In", "4e", 0.1811, 0.7408, 0.1252], ["Mo", "4e", 0.3304, 0.7303, 0.3924], ["Te", "4e", 0.1879, 0.1945, 0.4657], ["Te", "4e", 0.3923, 0.2346, 0.7649], ["O", "4e", 0.0163, 0.1044, 0.9153], ["O", "4e", 0.0824, 0.0486, 0.3256], ["O", "4e", 0.1023, 0.5926, 0.9791], ["O", "4e", 0.189, 0.5306, 0.3732], ["O", "4e", 0.2067, 0.0759, 0.7186], ["O", "4e", 0.2549, 0.5686, 0.779], ["O", "4e", 0.2757, 0.0848, 0.134], ["O", "4e", 0.393, 0.5825, 0.9989], ["O", "4e", 0.3973, 0.5571, 0.2021], ["O", "4e", 0.48, 0.5783, 0.418]], "relaxed_in": "r²SCAN+rVV10", "starting_structure": "a measured one from the Crystallography Open Database"}, "ground_state": {"method": "r²SCAN+rVV10", "program": "our DFT code", "energy_above_hull_meV_per_atom": 0, "magnetic_order": "none"}, "notes_on_the_results": {"notes": ["Charges from +1 to −1 were calculated, in a supercell of 120 atoms whose images lie 10.7 Å apart. There, at one mean-value k-point, away from Γ, VASP relaxed ten defect structures with PBEsol, and then, with r²SCAN+rVV10, the best at each charge that the defect held. A relaxation stops, often at its first step in the second functional, once it is predicted to gain under 4 meV more in the first or 8 meV in the second, and that gain is counted. One that runs out of steps may have up to 50 meV left. The size correction (after Kumagai and Oba) uses a static permittivity of 11.9 to 19.5 by axis. Of two sites it is on the one that is lowest at a charge of +1, by 0.28 eV in PBEsol. Its other charges were started only there, and on another site its levels may differ.", "As the Fermi level rises through the gap, the defect's charge goes from +1 to 0, then −1. (+1/0) lies 3.52 eV above the valence-band top and 1.27 eV below the conduction-band bottom. (0/−1) lies 4.44 eV above the valence-band top and 0.35 eV below the conduction-band bottom.", "Counting from the valence-band top, the study from r²SCAN+rVV10's energies, in HSE06's gap of 3.9 eV, has (+1/0) at 2.94 eV; (0/−1) unsettled at 3.73 eV. That puts (+1/0) 0.98 eV below HSE06's conduction-band bottom. That study's energy at a charge of 0 isn't plain r²SCAN's, whose self-interaction tends to spread a carrier. The trapped electron's energy is taken from its orbital, as calculated in the same structure without that carrier.", "At a charge of +1, it has 6 O at 2.03 to 2.21 Å, where In had 6 O at 2.11 to 2.34 Å. At a charge of 0, with one unpaired electron and 85% of the atoms' spin on one Mo, it has 6 O at 2.04 to 2.13 Å, where In had 6 O at 2.11 to 2.34 Å. At a charge of −1, it has 6 O at 2.28 to 2.50 Å, where In had 6 O at 2.11 to 2.34 Å.", "At a charge of 0, DD-RSH-CAM leaves a force of 1.1 eV/Å, net of any in the perfect cell, on an atom, so that state might gain up to some tenths of an eV by relaxing. With self-interaction taken out, the study in r²SCAN traps an electron 0.98 eV from the conduction-band bottom, at a charge of 0. Methods can differ by half an eV or more on such a carrier, even on one structure.", "In the study in r²SCAN, the last electron at a charge of −1 is bound hardly more deeply, if at all, than one that traps itself in the perfect crystal, which gains 0.64 eV with its self-interaction avoided. So it may belong or pass to the host, and that charge may not be stable."]}, "run_times": {"this_property": ["Our DFT code, r²SCAN DFPT permittivity and Born charges with their ground state (60 atoms, 12 k-points, 144-point k-mesh for the field's response in a reduced basis): 9.2 min on one H100 GPU.", "Our DFT code, RPA@r²SCAN dielectric matrix at one q-point with its ground state (60 atoms, 2 k-points, 3,355 empty bands, 100 eV screening cutoff): 8.9 min on 16 vCPUs (Intel Xeon).", "Our DFT code, DD-RSH-CAM single point (60 atoms, 8 k-points): 2.9 min on 32 vCPUs (AMD EPYC).", "Our DFT code, DD-RSH-CAM's screened stand-in single point with band energies (60 atoms, 8 k-points, bands at 2 k-points): 4.0 min on 32 vCPUs (AMD EPYC).", "Our DFT code, r²SCAN single point, 2 runs (60 atoms): 42 s (60 k-points) and 2.1 min (12 k-points) on 16 vCPUs (Intel Xeon).", "Our DFT code, r²SCAN single point with band energies, 4 runs (60 atoms): from 67 s (12 k-points, bands at 37 k-points) to 91 s (12 k-points, bands at 20 k-points) on 16 vCPUs (Intel Xeon), summing to 5.1 min.", "Our DFT code, HSE06 single point with band energies (60 atoms, 8 k-points, bands at 1 k-point): 3.9 min on 32 vCPUs (Intel Xeon).", "Our DFT code, r²SCAN DFPT Γ-point phonons, permittivity and Born charges with their ground state (60 atoms, 12 k-points, 144-point k-mesh for the field's response in a reduced basis): 2.1 h on 32 vCPUs (Intel Xeon).", "pydefect, finite-size charge corrections, 17 runs: 2 to 5 s each on 4 vCPUs (Intel Xeon), summing to 53 s.", "Its runs, timed or not, include those on the perfect crystal, and the semilocal search for the defect's structures."]}}